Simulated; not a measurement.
{"formula": "RbSbBrF3", "space_group": "P-1", "property": "Seebeck coefficient against doping and temperature", "of": {"carriers": "holes"}, "method": {"name": "Boltzmann equation at a constant relaxation time, on r²SCAN's bands with spin–orbit coupling", "program": "The DFT code and BoltzTraP2 26.3.1", "known_error": "In our only tests with gaps over 1 eV in r²SCAN, on three oxides and TiCoSb, whose gaps reach 2.2 eV, it fell short of all 14 measured coefficients, typically by a third. Our checks add no k-points between the lines that a note describes, so a value can occasionally be off by several times what they show, above all where many bands cross near an edge, as in a supercell."}, "notes": ["Each mass is that of one parabolic band with as many holes and the same conductivity or Seebeck coefficient.", "While one sign of carrier conducts, the coefficient depends on how the relaxation time changes with energy, and not on its length. The second set of values has scattering in proportion to the density of states, which in doped crystals missed measurements by more, nearly always falling short, and sometimes had the wrong sign.", "The highest power factor is sought among the dopings of 10¹⁷ to 10²¹ per cm³ that give the coefficient the carriers' own sign, and leave the Fermi level within 0.5 eV of the gap.", "Doping only moves the Fermi level in the static crystal's bands, which is crude at 10²¹ per cm³. Phonon drag and polarons are left out, and whether the crystal can be so doped or so heated isn't calculated.", "The remaining notes are on the crystal's structure and ground state.", "The gap of a halide in r²SCAN is typically 25 to 35% too narrow, by our tests."], "caution": "Some of these results are doubtful; see the notes after them.", "structure": {"cell": {"a": 4.494, "b": 7.7, "c": 8.97, "alpha": 110.45, "beta": 100.04, "gamma": 104.07}, "sites": [["Rb", "2i", 0.0148, 0.189, 0.3504], ["Sb", "2i", 0.314, 0.6608, 0.2078], ["Br", "2i", 0.437, 0.2675, 0.0714], ["F", "2i", 0.2209, 0.2584, 0.6988], ["F", "2i", 0.305, 0.6232, 0.415], ["F", "2i", 0.3962, 0.9446, 0.3189]], "relaxed_in": "r²SCAN", "starting_structure": "a measured one from the Crystallography Open Database"}, "values": {"net_doping_per_cm3": [1e+18, 1e+19, 1e+20, 1e+21], "seebeck_coefficient_microvolt_per_K": {"300 K": [738, 540, 341, 136], "600 K": [770, 571, 372, 168], "900 K": [791, 592, 394, 192]}, "seebeck_coefficient_with_scattering_by_density_of_states_microvolt_per_K": {"300 K": [745, 546, 347, 139], "600 K": [774, 576, 377, 172], "900 K": [797, 598, 400, 198]}, "seebeck_coefficient_by_axis_microvolt_per_K": {"best conducting": {"300 K": [733, 534, 335, 129], "600 K": [762, 564, 365, 160], "900 K": [782, 584, 385, 182]}, "second": {"300 K": [768, 570, 371, 166], "600 K": [796, 598, 399, 193], "900 K": [816, 617, 418, 216]}, "third": {"300 K": [703, 505, 306, 109], "600 K": [752, 554, 356, 156], "900 K": [785, 587, 388, 190]}}, "conductivity_over_relaxation_time_1e18_per_ohm_m_s": {"300 K": [0.005, 0.05, 0.5, 4.7], "600 K": [0.0039, 0.039, 0.39, 3.6], "900 K": [0.0031, 0.031, 0.31, 2.8]}, "conductivity_over_relaxation_time_by_axis_1e18_per_ohm_m_s": {"best conducting": {"300 K": [0.012, 0.12, 1.2, 11], "600 K": [0.0088, 0.088, 0.87, 7.8], "900 K": [0.0067, 0.067, 0.66, 6.0]}, "second": {"300 K": [0.0028, 0.028, 0.28, 3.0], "600 K": [0.0027, 0.027, 0.27, 2.7], "900 K": [0.0024, 0.024, 0.24, 2.3]}, "third": {"300 K": [0.00048, 0.0048, 0.046, 0.36], "600 K": [0.0003, 0.003, 0.03, 0.25], "900 K": [0.00023, 0.0022, 0.022, 0.2]}}, "fermi_level_below_the_valence_band_top_eV": {"300 K": [-0.18, -0.12, -0.05, 0.02], "600 K": [-0.39, -0.27, -0.15, -0.01], "900 K": [-0.61, -0.43, -0.25, -0.06]}, "conductivity_mass_in_electron_masses": {"300 K": [5.6, 5.6, 5.6, 6.0], "600 K": [7.2, 7.2, 7.2, 7.9], "900 K": [9.1, 9.1, 9.1, 9.9]}, "seebeck_mass_in_electron_masses": {"300 K": [6.7, 6.7, 6.5, 5.3], "600 K": [4.3, 4.2, 4.2, 3.6], "900 K": [3.3, 3.3, 3.3, 3.0]}, "highest_power_factor_over_relaxation_time_1e10_W_per_m_K2_s": {"300 K": 9.8, "600 K": 10, "900 K": 10}, "doping_at_that_power_factor_per_cm3": {"300 K": 6e+20, "600 K": 7e+20, "900 K": 1e+21}, "seebeck_coefficient_at_that_power_factor_microvolt_per_K": {"300 K": 185, "600 K": 196, "900 K": 195}, "gap_of_these_bands_eV": 4.11}, "ground_state": {"method": "r²SCAN", "program": "dft", "energy_above_hull_meV_per_atom": 0, "magnetic_order": "none"}, "notes_on_the_results": {"notes": ["The holes are so heavy that they may hop rather than move in bands, which the calculation assumes.", "The bands have a gap of 4.11 eV, against a gap of 4.19 eV without spin–orbit coupling.", "Within 0.3 eV of their top, the valence bands have maxima at the zone-boundary point k = (0, 0, 0.5) (one valley) and at the zone-boundary point k = (0, 0.5, −0.5) (one valley, 0.19 eV lower). Here k is in the reciprocal axes of the conventional cell. Valleys with a barrier of under 15 meV between them count as one. Where two bands cross, the interpolation can make the crossing look like a valley.", "The sums count the calculated bands' states within 1.2 eV of the band edges, with BoltzTraP2's limit on the Fermi function's argument (fd._FD_XMAX) set to 60. For the second set, our script finds the mean squared velocity at each energy in bins of 0.005 meV, on up to eight randomly shifted k-meshes.", "BoltzTraP2 interpolated the bands from 1,044 k-points that symmetry leaves distinct, and misses further points near the edges by about 1 meV. The crystal's lattice planes lie up to 8.1 Å apart, so each k-point near a band edge was put on a line of 16 across the zone, at right angles to those planes. As a check, the sums were repeated with lines of half as many, and with a Fourier series that is smoother from one line to the next, each time with other random shifts. That changes the given tables of Seebeck coefficients and conductivities by 1% or less, with a coefficient's size taken as at least 86 μV/K and at most 500.", "The values without an axis are for grains of all orientations side by side. In so low a symmetry the axes are the conductivity's principal ones, which are found anew at each doping and temperature. It can conduct under 5% as well along the third as it does at best, so the coefficient there is of little use."]}, "run_times": {"this_property": ["r²SCAN+SOC single point with band energies, 2 runs (12 atoms, 45 k-points): 30 s (bands at 108 k-points) and 34 s (bands at 86 k-points) on 16 vCPUs (AMD EPYC).", "r²SCAN+SOC single point with band energies, 4 runs (12 atoms, 45 k-points, bands at 224 k-points): 91 s to 1.7 min each on 16 vCPUs (Intel Xeon), summing to 6.6 min.", "BoltzTraP2, band interpolation and Boltzmann transport, 3 runs (12 atoms, 9 bands): from 13 s (524 irreducible k-points) to 19 s (1,044 irreducible k-points) on 4 vCPUs (AMD EPYC), summing to 46 s.", "BoltzTraP2, band interpolation and search for valleys (12 atoms, 9 bands, 154 irreducible k-points): 3 s on 4 vCPUs (AMD EPYC).", "Together these used 2.1 vCPU-hours."]}}